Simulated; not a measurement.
{"formula": "TiO2", "space_group": "I4_1/amd", "property": "point defect", "of": {"defect": "interstitial Li"}, "method": {"name": "HSE06 supercell at one k-point, with the atoms relaxed from where r²SCAN left them after a search in PBEsol, and corrected for its size, with r²SCAN's changes of energy in a larger supercell of 144 atoms", "program": "VASP 6.6.1, with our DFT code for the band gap and the permittivities, and pydefect 0.10.1 for the correction", "known_error": "This sort of defect wasn't checked systematically, but donors' levels deeper than 0.1 eV were 0.3 eV from measured ones on average, and anion vacancies' 0.5 eV; those tests had no larger supercell and no relaxation in the hybrid."}, "notes": ["Charges from +1 to −1 were calculated, in a supercell of 72 atoms whose images lie 9.6 Å apart. There, at one mean-value k-point, away from Γ, VASP relaxed seven defect structures with PBEsol, and then, with r²SCAN, the best at each charge that the defect held. A relaxation stops, often at its first step in the second functional, once it is predicted to gain under 4 meV more in the first or 8 meV in the second, and that gain is counted. One that runs out of steps may have up to 50 meV left. The size correction (after Kumagai and Oba) uses a static permittivity of 27 to 57 by axis.", "Only the nearest neighbours are listed, so longer bonds may be left out.", "A shallow level's depth isn't the hybrid's own, since the model takes its mass and permittivity from the study in r²SCAN. In such a compound of Ti, HSE06's gap may be too wide as well as too narrow, and the levels' depths err with it.", "The remaining notes are on the crystal's structure and ground state.", "The gap in r²SCAN is typically 20 to 30% too narrow, by our tests."], "caution": "Some of these results are doubtful; see the notes after them.", "values": {"host_band_gap_eV": 3.68, "stable_charges": [1, 0], "transition_levels": [{"charges": "+1/0", "above_valence_band_eV": 3.68, "below_conduction_band_eV": 0.0, "kind": "shallow donor"}]}, "structure": {"origin_choice": 2, "cell": {"a": 3.778, "c": 9.583}, "sites": [["Ti", "4a", 0, 0.75, 0.125], ["O", "8e", 0, 0.25, 0.0823]], "relaxed_in": "r²SCAN", "starting_structure": "a measured one from the Crystallography Open Database"}, "ground_state": {"method": "r²SCAN", "program": "our DFT code", "energy_above_hull_meV_per_atom": 0, "magnetic_order": "none"}, "notes_on_the_results": {"notes": ["VASP then relaxed the perfect cell and two of the defect's structures in HSE06, on the same lattice. The perfect cell's atoms moved by up to 0.01 Å, which gained 0.04 eV, and the defect's structures were given the same moves beforehand. The valence-band top is the perfect cell's highest level, moved by r²SCAN's step from its k-point to the true top. The gap of 3.68 eV is HSE06's by our DFT code on r²SCAN's structure, plus the 0.04 eV by which relaxing widened it at the cell's k-point.", "With r²SCAN, VASP also relaxed the states that are stable or nearly so in a larger supercell, of 144 atoms whose images lie 12.2 Å apart, and corrected them likewise. That changed their energies by 0.00 eV at +1. HSE06 wasn't run in that cell, and its energies at those charges are given the same changes.", "As the Fermi level rises through the gap, the defect's charge goes from +1 to 0. (+1/0) is shallow: no deeper state of its electron was found, and a hydrogen-like model with a calculated band mass of 0.63 free-electron masses binds it by under 0.01 eV. No negative state was found to be stable in the gap.", "Counting from the valence-band top, the study from r²SCAN's energies, in HSE06's gap of 3.64 eV on r²SCAN's structure, has (+1/0) shallow, under 0.01 eV from the conduction-band bottom by a hydrogen-like model.", "At a charge of +1, it has 4 O at 1.88 Å.", "In HSE06 some of the charge is in a band at a charge of 0, so that state is left out.", "The defect's own relaxation in HSE06 gained 0.00 eV at +1.", "These further numbers aren't settled. A state at a charge of 0 isn't counted, since some of the charge is in a band. If it is counted, then by HSE06's own states, at +1 and 0, (+1/0) lies 0.16 eV inside the conduction band. The energy of so spread an electron depends on the cell. At its one k-point, the perfect crystal's lowest empty level lies 0.39 eV above the conduction-band bottom, and the electron gains up to 0.16 eV by exchange with itself."]}, "run_times": {"this_property": ["Our DFT code, r²SCAN single point (6 atoms, 147 k-points): 3 s on 4 vCPUs (AMD EPYC).", "Our DFT code, HSE06 single point with band energies (6 atoms, 147 k-points, bands at 5 k-points): 23 s on 16 vCPUs (AMD EPYC).", "Our DFT code, r²SCAN single point with band energies (6 atoms, 243 k-points, bands at 4 k-points): 7 s on 4 vCPUs (AMD EPYC).", "Our DFT code, r²SCAN DFPT Γ-point phonons, permittivity and Born charges with their ground state (6 atoms, 200 k-points, further k-points of its own for the field's response): 23 s on 4 vCPUs (Intel Xeon).", "pydefect, finite-size charge corrections, 11 runs: 2 to 3 s each on 4 vCPUs, summing to 25 s.", "Its runs, timed or not, include those on the perfect crystal, and the semilocal search for the defect's structures."]}}